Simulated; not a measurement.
{"formula": "CaCe(CO3)2F", "space_group": "C2/c", "property": "effective masses", "method": {"name": "r²SCAN+U without spin–orbit coupling or phonons, as the bare bands' conductivity masses, averaged over each edge's carriers at 300 K", "program": "The DFT code and BoltzTraP2 26.3.1"}, "notes": ["A carrier's mass is the harmonic mean over directions.", "The distance to the next band is the least at one k-point, among the states within 0.1 eV of the edge.", "A density-of-states mass is that of one band with both spins which would hold as many carriers.", "The moments are held in their order, which a real crystal may have lost at 300 K. Another order, even of nearly the same energy, can halve or double a heavy mass.", "Values are capped at 50 mₑ. A heavier mass is only rough, and the interpolation's noise can make it far too light.", "These masses can depend strongly on the U, and with the same U two codes differed by a quarter in one of our tests. Real carriers in such a crystal may hop as small polarons, which are left out.", "The remaining notes are on the crystal's structure and ground state.", "In our tests on UO₂, CeO₂ and CeF₃, the gap in r²SCAN+U was about 1 to 3 eV too narrow (against the measured gaps in Chen and Kaltsoyannis, J. Phys. Chem. C 126, 11426, 2022; Lukens et al., Chemical Science, 2023; and Itoh et al., Journal of Luminescence, 2009).", "r²SCAN+U can choose the wrong magnetic order, or give one to a crystal that really has none."], "caution": "Some of these results are doubtful; see the notes after them.", "values": {"electron_mass_mₑ": "over 50", "electron_masses_by_direction_mₑ": {"along b": "over 50", "along a": "over 50", "normal to the ab plane": "over 50"}, "electron_density_of_states_mass_mₑ": 25, "effective_density_of_conduction_states_at_300_K_per_cm3": 3.2e+21, "conduction_bottom_at": "Γ", "distance_to_the_next_conduction_band_of_its_spin_eV": 0.0, "distance_to_the_conduction_bottom_of_the_other_spin_eV": 0.85, "hole_mass_mₑ": "over 50", "hole_masses_by_direction_mₑ": {"along b": "over 50", "at 5° from a": "over 50", "at 5° from the normal to the ab plane": "over 50"}, "hole_density_of_states_mass_mₑ": 25, "effective_density_of_valence_states_at_300_K_per_cm3": 3.1e+21, "valence_top_at": "Γ", "distance_to_the_next_valence_band_of_its_spin_eV": 0.0, "distance_to_the_valence_top_of_the_other_spin_eV": 2.09}, "structure": {"cell": {"a": 12.341, "b": 7.113, "c": 18.692, "beta": 102.83}, "sites": [["Ca", "4c", 0.25, 0.25, 0], ["Ca", "8f", 0.0929, 0.2523, 0.4996], ["Ce", "4e", 0, 0.2438, 0.25], ["Ce", "8f", 0.1699, 0.2436, 0.7494], ["C", "8f", 0.0272, 0.1055, 0.886], ["C", "8f", 0.1003, 0.4027, 0.1134], ["C", "8f", 0.2068, 0.4601, 0.3815], ["O", "8f", 0.0101, 0.3219, 0.1204], ["O", "8f", 0.0565, 0.0546, 0.8271], ["O", "8f", 0.0621, 0.2023, 0.6188], ["O", "8f", 0.0846, 0.0623, 0.9502], ["O", "8f", 0.1154, 0.4285, 0.0479], ["O", "8f", 0.1722, 0.455, 0.1705], ["O", "8f", 0.1873, 0.3634, 0.322], ["O", "8f", 0.2005, 0.36, 0.878], ["O", "8f", 0.2328, 0.382, 0.4447], ["F", "4e", 0, 0.586, 0.25], ["F", "8f", 0.1574, 0.0856, 0.2222]], "relaxed_in": "r²SCAN+U (U = 1 eV on Ce)", "starting_structure": "a measured one from the Crystallography Open Database"}, "ground_state": {"method": "r²SCAN+U", "program": "dft", "energy_above_hull_meV_per_atom": 0, "magnetic_order": "ferromagnetic", "kind_of_order_is_decided_in_this_method": false}, "notes_on_the_results": {"notes": ["Electrons, whose edge lies at Γ: 100 mₑ along b, 510 along a and 8700 normal to the ab plane, with a harmonic mean of 260. Their density-of-states mass, that of one band with both spins which would hold as many carriers as all their valleys do, is 25.3 mₑ. Two bands of one spin meet at the edge, to within 5 meV. The other spin's edge lies about 0.85 eV higher.", "Holes, whose edge lies at Γ: 650 mₑ along b, 15000 at 5° from a and 52000 at 5° from the normal to the ab plane, with a harmonic mean of 1800. Their density-of-states mass, that of one band with both spins which would hold as many carriers as all their valleys do, is 24.7 mₑ. Two bands of one spin meet at the edge, to within 5 meV. The other spin's edge lies about 2.09 eV lower.", "The gap of these bands, 1.96 eV, is well under HSE06's, 4.70, so their edges may be other states than the real ones, or have other shapes.", "The conduction band may be cerium's 4f, which r²SCAN misplaces.", "The remaining notes are on the crystal's structure and ground state.", "The magnetic order is undecided, since the lowest states are too close to rank with confidence."], "on_the_method": {"known_error": "We have no test on magnets or on bands as narrow as its electrons' and holes', whose masses depend strongly on the functional and the U, and whose real carriers often hop as small polarons."}}, "run_times": {"this_property": ["r²SCAN+U single point with band energies, 6 runs (66 atoms, 54 k-points, spin-polarised): from 3.7 min (bands at 23 k-points) to 9.5 min (bands at 160 k-points) on 16 vCPUs (AMD EPYC), summing to 41 min.", "BoltzTraP2, band interpolation and Boltzmann transport (66 atoms, 24 bands, 23 irreducible k-points): 5 s on 4 vCPUs (AMD EPYC).", "Together these used 11 vCPU-hours."]}}